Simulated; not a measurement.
{"formula": "Sr2RhIr", "space_group": "Cm", "property": "electric field gradients and quadrupole couplings", "method": {"name": "r²SCAN+rVV10", "program": "dft", "known_error": "These runs use the DFT code's usual PAW data, as the ground state did."}, "notes": ["The gradients are for atoms at rest. Vzz is the tensor's principal value of largest size. A coupling is the size of eQVzz/h, for the isotope's tabulated quadrupole moment Q (Stone, IAEA, INDC(NDS)-0833, 2021). A site's number counts its element's sites in the structure's order.", "Spin–orbit coupling is left out, which can move the gradients at and beside Ir. In our tests it moved some heavy elements' by next to nothing, and Bi's in Bi₂Se₃ by over half.", "The gradients are those of the magnetic state, whose order, uneven filling of the orbitals or slight distortion can give a site a gradient or an asymmetry that the structure's symmetry forbids. Where it makes a site's atoms differ, the largest is given. An NQR line leaves out the hyperfine field of that order, which would split it.", "The remaining notes are on the crystal's structure and ground state.", "The magnetic orders were compared without spin–orbit coupling, which is strong on Rh and Ir, and can change which is lowest.", "r²SCAN+rVV10 can give a metal moments that are too large, or that the real one lacks, and can choose the wrong order."], "caution": "Some of these results are doubtful; see the notes after them.", "values": {"sites": {"Sr1": {"Vzz_1e21_V_per_m2": -2.04, "asymmetry": 0.21, "isotope": "87Sr", "quadrupole_coupling_size_MHz": 15.0, "highest_NQR_line_MHz": 2.5}, "Sr2": {"Vzz_1e21_V_per_m2": -2.03, "asymmetry": 0.21, "isotope": "87Sr", "quadrupole_coupling_size_MHz": 14.9, "highest_NQR_line_MHz": 2.48}, "Rh": {"Vzz_1e21_V_per_m2": 3.55, "asymmetry": 0.95}, "Ir": {"Vzz_1e21_V_per_m2": 15.1, "asymmetry": 0.36, "Vzz_axis": "at 90° to its shortest bond (to Rh)", "isotope": "191Ir", "quadrupole_coupling_size_MHz": 299, "highest_NQR_line_MHz": 153}}}, "structure": {"cell": {"a": 7.513, "b": 4.271, "c": 8.501, "beta": 106.82}, "sites": [["Sr", "2a", 0, 0, 0], ["Sr", "2a", 0.1623, 0, 0.4961], ["Rh", "2a", 0.4181, 0, 0.2477], ["Ir", "2a", 0.7441, 0, 0.2484]], "relaxed_in": "r²SCAN+rVV10", "starting_structure": "a calculated one from the Alexandria database"}, "ground_state": {"method": "r²SCAN+rVV10", "program": "dft", "energy_above_hull_meV_per_atom": 59, "magnetic_order": "antiferromagnetic", "kind_of_order_is_decided_in_this_method": false}, "notes_on_the_results": {"notes": ["By Löwdin's projections in the DFT code, Ir's d orbitals hold 8.00 electrons, and dxy + dx²−y² − (dxz + dyz)/2 − dz² is −0.22, with z along the axis of Vzz. These counts move charge from anions to cations, so they compare only between sites with like neighbours, and to about 0.03 electron. A positive imbalance makes Vzz more positive, but uneven p orbitals, which aren't counted, often outweigh it.", "The gradient at Ir is less sure than the known error says.", "At Sr1, Sr2 and Rh, a coarser mesh of k-points may change the gradient by up to a quarter, or by 0.04 × 10²¹ V/m² where it is small.", "Where the asymmetry is near 1, Vzz's sign and axis say little.", "The remaining notes are on the crystal's structure and ground state.", "The crystal's structure is within 0.1 Å of space group R3m.", "The magnetic order is undecided, since the lowest states are too close to rank with confidence."]}, "run_times": {"this_property": ["r²SCAN+rVV10 single point with electric field gradients (8 atoms, 1,600 k-points, spin-polarised): 74 s on 16 vCPUs (AMD EPYC).", "r²SCAN+rVV10 single point with electric field gradients on a coarser k-mesh as a check (8 atoms, 810 k-points, spin-polarised): 2.8 min on 16 vCPUs (Intel Xeon).", "r²SCAN+rVV10 single point (8 atoms, 960 k-points, spin-polarised): 3.2 min on 16 vCPUs (AMD EPYC).", "Together these used 1.9 vCPU-hours."]}}